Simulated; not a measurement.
{"formula": "Sn2Nb2O7", "space_group": "C2/m", "property": "phonon spectrum", "method": {"name": "harmonic phonons by finite displacements in r²SCAN", "program": "Our DFT code for the forces and phonopy 4.13 for the dynamical matrices, with our own scripts for the force constants, their interpolation and the sums", "known_error": "In our tests of r²SCAN, 11 of 136 crystals with a measured structure had an imaginary mode, and in 7 crystals whose lowest mode was at 20i to 73i cm⁻¹, VASP's lay within 9 cm⁻¹ of it. Those tests had phonopy's usual interpolation, and not this one, which hasn't been tested against measurement. It's least sure for the softest sound waves, which it can make too stiff or too soft, above all in layers, chains or molecules."}, "notes": ["The force constants are from frozen waves at 6 distinct wavevectors, on a superlattice that is at least 10 Å across.", "The LO–TO splitting is from Born charges and ε∞ found by perturbation theory in our DFT code with r²SCAN.", "The optical frequencies at Γ are without the shift of the longitudinal modes.", "The zone's boundary is listed only where a wave doubles the cell.", "A negative frequency is an imaginary one.", "Wavevectors q are in the reciprocal axes of the conventional cell.", "The values leave out spin–orbit coupling.", "The remaining notes are on the crystal's structure and ground state.", "The gap in r²SCAN is typically 20 to 30% too narrow, by our tests."], "caution": "Some of these results are doubtful; see the notes after them.", "structure": {"cell": {"a": 8.043, "b": 7.209, "c": 5.433, "beta": 93.94}, "sites": [["Sn", "4g", 0, 0.2641, 0], ["Nb", "4i", 0.2417, 0, 0.5007], ["O", "2c", 0, 0, 0.5], ["O", "4i", 0.3871, 0, 0.7972], ["O", "8j", 0.1977, 0.3111, 0.7021]], "relaxed_in": "r²SCAN", "starting_structure": "a calculated one from the Alexandria database"}, "values": {"has_imaginary_modes": true, "most_imaginary_frequency_cm-1": -37, "most_imaginary_at": "q = (1, 0, 1/2)", "highest_frequency_cm-1": 858, "optical_frequencies_at_gamma_cm-1": [14, 63, 75, 99, 99, 121, 135, 154, 164, 173, 185, 204, 221, 221, 290, 290, 314, 331, 360, 360, 431, 447, 460, 550, 612, 626, 631, 651, 763, 832], "highest_longitudinal_frequency_at_gamma_cm-1": 855, "frequencies_at_zone_boundary_cm-1": {"q = (1, 0, 1/2)": [-37, 52, 67, 79, 89, 98, 107, 125, 130, 149, 160, 187, 194, 202, 216, 234, 236, 252, 255, 299, 325, 383, 393, 431, 434, 447, 565, 608, 656, 669, 692, 797, 823], "q = (1, 0, 0)": [27, 78, 81, 81, 88, 92, 94, 125, 140, 151, 180, 189, 202, 203, 230, 235, 250, 260, 264, 274, 305, 385, 416, 417, 441, 444, 550, 569, 609, 647, 743, 821, 828], "q = (0, 0, 1/2)": [34, 46, 63, 65, 70, 96, 104, 123, 128, 133, 146, 189, 194, 196, 202, 227, 233, 274, 288, 318, 331, 360, 368, 423, 449, 463, 567, 587, 602, 698, 758, 763, 858], "q = (1/2, 1/2, 0)": [38, 42, 69, 70, 87, 93, 108, 126, 131, 139, 142, 184, 196, 208, 223, 234, 242, 261, 284, 290, 332, 342, 389, 422, 452, 467, 572, 602, 622, 683, 695, 800, 837], "q = (1/2, 1/2, 1/2)": [46, 51, 69, 71, 78, 100, 101, 112, 140, 141, 154, 181, 202, 225, 227, 234, 242, 258, 270, 275, 336, 336, 391, 412, 451, 471, 555, 620, 633, 681, 681, 800, 834]}, "dispersion_cm-1": {"(ζ, 0, 0)": {"ζ = 0": [0, 0, 0, 14, 75, 99, 99, 121, 121, 135, 164, 167, 173, 185, 208, 221, 228, 290, 302, 314, 347, 360, 360, 431, 447, 460, 580, 626, 631, 651, 763, 788, 835], "ζ = 1/2*": [40, 57, 60, 63, 88, 95, 116, 118, 128, 135, 157, 179, 187, 198, 213, 240, 242, 268, 297, 304, 315, 372, 375, 434, 441, 446, 574, 598, 627, 686, 702, 807, 838], "ζ = 1": [27, 78, 81, 81, 88, 92, 94, 125, 140, 151, 180, 189, 202, 203, 230, 235, 250, 260, 264, 274, 305, 385, 416, 417, 441, 444, 550, 569, 609, 647, 743, 821, 828]}, "(0, ζ, 0)": {"ζ = 0": [0, 0, 0, 14, 63, 75, 99, 119, 121, 137, 154, 164, 173, 204, 220, 221, 221, 290, 290, 331, 353, 360, 360, 431, 447, 482, 550, 612, 626, 651, 763, 768, 832], "ζ = 1/6*": [-15, 22, 22, 31, 58, 77, 101, 106, 134, 143, 151, 170, 175, 205, 216, 221, 227, 288, 290, 325, 337, 364, 372, 434, 444, 482, 550, 611, 627, 650, 747, 783, 832], "ζ = 1/2*": [28, 46, 57, 59, 76, 82, 108, 110, 128, 153, 165, 182, 195, 205, 218, 223, 254, 267, 284, 298, 299, 385, 390, 427, 445, 472, 550, 596, 631, 636, 729, 811, 827], "ζ = 1": [27, 78, 81, 81, 88, 92, 94, 125, 140, 151, 180, 189, 202, 203, 230, 235, 250, 260, 264, 274, 305, 385, 416, 417, 441, 444, 550, 569, 609, 647, 743, 821, 828]}, "(0, 0, ζ)": {"ζ = 0": [0, 0, 0, 14, 75, 92, 99, 99, 121, 135, 164, 173, 185, 200, 221, 221, 236, 290, 291, 314, 334, 360, 360, 431, 447, 460, 582, 626, 631, 651, 752, 763, 855], "ζ = 1/12*": [-9, 17, 24, 26, 75, 91, 92, 103, 121, 134, 167, 172, 185, 201, 218, 222, 236, 286, 294, 314, 333, 360, 361, 431, 447, 460, 582, 623, 624, 658, 752, 763, 856], "ζ = 1/4*": [22, 46, 46, 67, 74, 75, 97, 102, 126, 129, 168, 180, 188, 205, 209, 224, 235, 275, 296, 315, 331, 360, 364, 428, 448, 460, 584, 594, 613, 680, 757, 760, 857], "ζ = 1/2": [34, 46, 63, 65, 70, 96, 104, 123, 128, 133, 146, 189, 194, 196, 202, 227, 233, 274, 288, 318, 331, 360, 368, 423, 449, 463, 567, 587, 602, 698, 758, 763, 858]}}, "density_of_states": {"bin_width_cm-1": 50, "percent_of_modes": [4, 13, 12, 10, 11, 10, 4, 5, 6, 4, 0, 4, 5, 3, 2, 2, 4, 0], "percent_imaginary": 0.3}, "mean_frequency_cm-1": null, "zero_point_energy_meV_per_atom": null, "vibrational_entropy_J_per_K_mol_atoms": null, "isochoric_heat_capacity_J_per_K_mol_atoms": null}, "ground_state": {"method": "r²SCAN", "program": "our DFT code", "energy_above_hull_meV_per_atom": 100, "magnetic_order": "none"}, "notes_on_the_results": {"notes": ["For the interpolation, each force constant, apart from the dipoles' part, which is summed by Ewald's method, is shared among its pair's periodic images, with weights that fall as the seventh power of their distance, and the shares are then adjusted to meet Born and Huang's conditions of rotational invariance and zero stress. That leaves the modes at the superlattice's own wavevectors as they were calculated.", "There are imaginary modes at 1 of the 6 wavevectors that were calculated. The lowest calculated mode is 37i cm⁻¹ at q = (1, 0, 1/2). It has 45% of its kinetic energy on Sn, 38% on Nb and 17% on O. O moves furthest. So the crystal would distort at 0 K, unless zero-point motion prevents it. Heat can make such a structure stable, which harmonic phonons can't show.", "The sums over the modes don't count as values, since they need every mode to be real. With every imaginary mode, which is 0.3% of all, taken as a real one of the same size, the sums over the zone give a mean frequency of 314 cm⁻¹, a zero-point energy of 58.5 meV per atom, and at 298 K an entropy of 25.3 and a heat capacity of 19.9 J/(K·mol of atoms). The lowest gap in the spectrum runs from 482 to 550 cm⁻¹.", "The dispersion's lines are in the reciprocal axes of the conventional cell, and run from Γ up to the wave that doubles the primitive cell. A point with * is interpolated, which is least sure for the lowest branches, and can make a real mode imaginary, or an imaginary one real. At ζ = 0 the longitudinal modes have their shift for that direction."]}, "run_times": {"this_property": ["Our DFT code, r²SCAN single point (11 atoms, 192 k-points): 15 s on 4 vCPUs (AMD EPYC).", "Our DFT code, r²SCAN single point, 89 runs: from 8 s (11 atoms, 192 k-points) to 43 s (22 atoms, 96 k-points) on 16 vCPUs (AMD EPYC), summing to 29 min.", "Our DFT code, r²SCAN DFPT permittivity and Born charges with their ground state (11 atoms, 96 k-points, further k-points of its own for the field's response): 15 s on 16 vCPUs (AMD EPYC).", "phonopy, phonon spectrum and thermal properties from given force constants (11 atoms): 3 s on 4 vCPUs (AMD EPYC).", "phonopy, phonon spectrum and thermal properties from given force constants (11 atoms): 15 s on 1 vCPU (Intel Xeon).", "phonopy, phonon density of states from given force constants (11 atoms): 5 s on 1 vCPU (Intel Xeon).", "phonopy, phonon dispersion from given force constants (11 atoms): 1 s on 1 vCPU (Intel Xeon).", "Together these used 7.8 vCPU-hours."]}}